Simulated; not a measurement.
{"formula": "Sr4(BO3)2(O2)", "space_group": "P-1", "property": "effective masses", "method": {"name": "r²SCAN without spin–orbit coupling or phonons, as the bare bands' conductivity masses, averaged over each edge's carriers at 300 K", "program": "The DFT code and BoltzTraP2 26.3.1", "known_error": "We have no test on bands as narrow as its holes', whose masses depend strongly on the functional, and whose real carriers often hop as small polarons, while in our tests the electrons' masses of 12 semiconductors were 8% off HSE06's."}, "notes": ["A carrier's mass is the harmonic mean over directions.", "The distance to the next band is the least at one k-point, among the states within 0.1 eV of the edge.", "A density-of-states mass gives the effective density of states at 300 K, and can lie under the conductivity mass where a band isn't parabolic.", "Values are capped at 50 mₑ. A heavier mass is only rough, and the interpolation's noise can make it far too light.", "Coordinates of k are in the reciprocal axes of the conventional cell.", "The remaining notes are on the crystal's structure and ground state.", "The gap in r²SCAN is typically 20 to 30% too narrow, by our tests."], "caution": "The crystal's structure or ground state is in some doubt; see the notes after the results.", "structure": {"cell": {"a": 6.66, "b": 8.706, "c": 8.63, "alpha": 120.43, "beta": 88.8, "gamma": 104.02}, "sites": [["Sr", "2i", 0.1696, 0.102, 0.3814], ["Sr", "2i", 0.2138, 0.3902, 0.8776], ["Sr", "2i", 0.2615, 0.6093, 0.465], ["Sr", "2i", 0.278, 0.0181, 0.9069], ["B", "2i", 0.0032, 0.3089, 0.1385], ["B", "2i", 0.4708, 0.6382, 0.7811], ["O", "2i", -0.001, 0.2861, 0.2877], ["O", "2i", 0.0421, 0.8449, 0.0355], ["O", "2i", 0.0595, 0.484, 0.167], ["O", "2i", 0.2161, 0.0708, 0.6526], ["O", "2i", 0.1792, 0.8838, 0.4874], ["O", "2i", 0.3757, 0.465, 0.6343], ["O", "2i", 0.4897, 0.202, 0.2307], ["O", "2i", 0.4728, 0.3455, 0.0578]], "relaxed_in": "r²SCAN", "starting_structure": "a calculated one from the Alexandria database"}, "values": {"electron_mass_mₑ": 0.78, "electron_masses_by_direction_mₑ": {"at 7° from a": 0.51, "at 3° from [01−1]": 0.71, "at 16° from [011]": 2.0}, "electron_density_of_states_mass_mₑ": 0.87, "effective_density_of_conduction_states_at_300_K_per_cm3": 2e+19, "conduction_bottom_at": "Γ", "distance_to_the_next_conduction_band_eV": 0.6, "hole_mass_mₑ": 19, "hole_masses_by_direction_mₑ": {"at 5° from a": 9.8, "at 5° from c": 24, "at 4° from the normal to the ac plane": "over 50"}, "hole_density_of_states_mass_mₑ": 9.9, "effective_density_of_valence_states_at_300_K_per_cm3": 7.8e+20, "valence_top_at": "zone-boundary point k = (0, 0.5, 0)", "distance_to_the_next_valence_band_eV": 0.36}, "ground_state": {"method": "r²SCAN", "program": "dft", "energy_above_hull_meV_per_atom": 53, "magnetic_order": "none"}, "notes_on_the_results": {"notes": ["Holes, whose edge lies at the zone-boundary point k = (0, 0.5, 0): 9.81 mₑ at 5° from a, 23.5 at 5° from c and 82 at 4° from the normal to the ac plane, with a harmonic mean of 19.1. Their density-of-states mass, with all bands and valleys, is 9.87 mₑ. At the edge's own wavevector, the next band lies 0.50 eV lower. Among the states within 0.1 eV of the edge, that vertical distance falls to about 0.36 eV.", "The remaining notes are on the crystal's structure and ground state.", "The crystal's relaxation moved far from the starting structure."]}, "run_times": {"this_property": ["r²SCAN single point with band energies, 5 runs (28 atoms, 36 k-points): from 23 s (bands at 76 k-points) to 38 s (bands at 320 k-points) on 16 vCPUs (AMD EPYC), summing to 2.5 min.", "BoltzTraP2, band interpolation and Boltzmann transport (28 atoms, 4 bands, 520 irreducible k-points): 4 s on 4 vCPUs (Intel Xeon).", "Together these used 41 vCPU-minutes."]}}